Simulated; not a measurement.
{"property": "capture of carriers at a defect's level", "host": "4H-SiC", "formula": "SiC", "space_group": "P6_3mc", "defect": "Mg on a site of Si next to an interstitial H", "symbol": "Mg_Si–H_i", "level": "(+1/0)", "lies_on": "the quasi-cubic site of Si", "series": ["Capture at the levels of Mg_Si–H_i in 4H-SiC", "Capture at the (+1/0) level of Mg_Si in 4H-SiC, alone and with a neighbouring defect", "Capture at the (+1/0) level of H_i in 4H-SiC, alone and with a neighbouring defect"], "method": "Every value is calculated by DFT, and not measured, in our plane-wave PAW DFT code. Each is under its method's name: the screened hybrid HSE06; DD-r²SCAN, which is r²SCAN with a share of 1/ε∞ = 0.151 of unscreened exact exchange; the middle-range hybrid HISS; or plain r²SCAN, whose gap is too narrow. The cell has 160 sites, on r²SCAN's lattice, with a shifted 2×2×2 k-mesh and smooth cutoffs centred on 480 eV (HSE06 and HISS) and 510 eV (DD-r²SCAN and r²SCAN). Each charge's start came from a search of many sites, shapes and spins in r²SCAN and HSE06, on an earlier build. HSE06 relaxed those starts. To find two states that a downhill path joins, one charge's structure is then given the other charge and relaxed. Each method relaxed both states at those spins, and followed each along the line through the minima, with closed shells kept unpolarised. Lower electronic states were searched for at both minima's structures, and not at the other points. The points take a looser SCF tolerance than the default, which moved a test's energy by under 0.2 meV. Where the carrier leaves its orbital on the defect, the difference of the two curves is extended as a straight line. Levels have Kumagai and Oba's correction (Phys. Rev. B 89, 195205), and count from that method's own band edges. The ions beyond the cell are added, as a second vibration that a point charge displaces, to the relaxation energies, Huang–Rhys factors, light, barriers and cross-sections. Cross-sections follow Alkauskas, Yan and Van de Walle (Phys. Rev. B 90, 075202), on each method's anharmonic curves. All take HSE06's electron–phonon coupling with the bands within 26 meV of the edge, uncorrected for the cell's charge, and a point charge's Sommerfeld factor at HSE06's harmonic mean mass. That analysis is by our own code. There is no spin–orbit coupling, dispersion term, vibrational entropy or narrowing of the gap by vibrations.", "lab_check": {"result": "This kind missed most of the marks that were set before it was compared with measurements. Only its levels passed. The figures are HSE06's, mostly for Si, Ge and GaN, and no gate oxide or silicon nitride was checked.", "levels": "Passed in HSE06 and DD-r²SCAN, and missed in the other two. 55 of 57 were found, and missed by 0.13 eV on average (10% of the gap), and by up to 0.67. DD-r²SCAN's missed by 0.13, HISS's by 0.18 and r²SCAN's by 0.28. Differences within a host missed by 0.14 eV, which is 90% of their mean size, though those over 0.2 eV had the right sign in 93% of pairs. The only three in oxides (Ga₂O₃ and ZnO) were all about 0.4 eV too shallow (34 to 71% of their depth). HSE06's gaps of GaN and AlN are 8% too narrow, and the other hybrids' 5 to 16% too wide. Oxides' gaps may be further off.", "relaxation_energies": "Missed. 20 were too large by 0.17 eV on average (53% of the measured mean), as an offset and not a factor, and the other hybrids' were larger still. In GaN about 0.07 eV of that comes from how the measured ones are defined. Changes within a host were good to 28%, and those over 0.1 eV had the right sign in 96% of pairs. Ten phonon energies were 37% too low, largely as they leave out the ions beyond the cell.", "light": "Missed. All 16 energies were too low, by 0.45 eV on average (17%; DD-r²SCAN's missed by 12% and HISS's by 11%) and by up to 1.3 in ZnO, though changes over 0.2 eV within a host all had the right sign. Ten widths in GaN were within 11% on average, but their order was unreliable.", "cross_sections": "Missed badly. 30 of 44 got a value. The 16 that release under three times their relaxation energy were off by a median factor of 10, and by up to 10⁵. The other 14 were off by a median factor of about 6,000, and by up to 10¹⁰ or more, nearly all too low, as were all 7 at attractive centres.", "barriers": "Missed. The cross-sections' own had a value for only 11, which missed by 0.02 eV on average, or as much as their size. Of the 16 classical barriers on the curves, 8 were under 0.1 eV, and the rest were 0.12 to 2.3 eV. So a high barrier or a small cross-section here doesn't show that the real capture is slow."}, "known_error": "A random sample, of 69 levels of 25 defects, was repeated in HSE06 in a cell about twice as large, at one k-point. In gaps over 2 eV the levels moved by 0.3% of the gap on average, the relaxation energies by 1.5% of their mean and the barriers by 5% of theirs. In narrower gaps those were 1.3%, 7% and 27%, the last mostly in a few cases. Cross-sections typically moved under twofold, but at worst by over 10⁵ (in Ge). By the later, fuller set of those repeats, about one in nine distances between the minima, and one in seven Huang–Rhys factors, moved by 10% or more. Searching 26 crossings in all coordinates changed their barriers by about 20% of their mean, and lowered 5 by over 0.1 eV. In a small cell, VASP's HSE06 repeated 172 sums of the two relaxation energies to 0.3% of their mean in the wider gaps, and to 0.5% in the narrower. In one more it ended in another electronic state, and was 55% higher. A barrier that rests on an extended curve is rough. Searching 61 defects again, with three times the random moves, found a lower state at 7 of their 183 stable charges (4%).", "definitions": "Q is the mass-weighted distance along the straight line from the higher charge's minimum (x = 0) to the lower's (x = 1). A charge's relaxation energy is its energy at the other's structure above its own minimum. Its phonon energy is from the cell's curvature along Q about that minimum, and its Huang–Rhys factor counts the phonons in its relaxation. A barrier on the curves is the least classical energy at which the two states meet, with the carrier at its band's edge. Tunnelling or a crossing off the line can make a real activation energy far lower, and a repulsive centre's field adds to it. Marcus's is (released − λ)²/4λ, for the mean relaxation energy λ, where the two are within twofold. A capture is inverted if it releases more than the final charge's relaxation energy. Light's energies are vertical ones, between the level and that band's edge. They're given where they lie in the gap and both charges keep the carrier on the defect, and don't show that it glows. A width is at half height, for a Gaussian. It takes one vibration along the line for all those in the cell, and so is narrower than they would give wherever soft and stiff ones both take part. A cross-section is for direct capture by many phonons alone, into one final structure, and is the coefficient over √(3kT/m), with the density-of-states mass. It leaves out capture through excited or hydrogen-like states, other vibrations, Auger capture and light, so a real one can be far larger. The carrier is taken to be in its band, though many oxides trap holes by themselves. A host's atom between the sites, with an empty site beside it, has sometimes just swung aside by about 1 Å, with its bonds whole. A small v is a vacancy.", "notes_with_values_in_HSE06_unless_they_name_another_method": ["Some of these results are doubtful; see the notes after them."], "band_gap_eV": {"HSE06": 3.14, "DD-r²SCAN": 3.5, "HISS": 3.68, "r²SCAN": 2.61}, "level_above_valence_band_eV": {"HSE06": 0.22, "DD-r²SCAN": 0.36, "HISS": 0.4, "r²SCAN": 0.0}, "distance_between_the_minima_u½Å": {"HSE06": 0.93, "DD-r²SCAN": 0.93, "HISS": 0.96, "r²SCAN": 0.72}, "longest_move_of_an_atom_Å": {"HSE06": 0.14, "DD-r²SCAN": 0.15, "HISS": 0.12, "r²SCAN": 0.12}, "part_of_each_relaxation_energy_from_ions_beyond_the_cell_eV": 0.09, "states": [{"charge": 1, "net_spin_μB": 2, "structure_in_HSE06": "One Mg lies 0.62 Å from a 4-fold site of Si, with 1 H at 1.77 Å and 4 C at 2.04 to 2.47 Å. One H lies between the sites, with 1 C at 1.07 Å. Those two atoms are 1.77 Å apart.", "relaxation_energy_eV": {"HSE06": 0.27, "DD-r²SCAN": 0.28, "HISS": 0.37, "r²SCAN": 0.18}, "phonon_energy_meV": {"HSE06": 41, "DD-r²SCAN": 44, "HISS": 53, "r²SCAN": 39}, "Huang_Rhys_factor": {"HSE06": 5.0, "DD-r²SCAN": 5.0, "HISS": 6.0, "r²SCAN": 3.0}}, {"charge": 0, "net_spin_μB": 1, "structure_in_HSE06": "One Mg lies 0.51 Å from a 4-fold site of Si, with 1 H at 1.74 Å and 5 C at 2.00 to 2.60 Å. One H lies between the sites, with 1 C at 1.08 Å. Those two atoms are 1.74 Å apart.", "relaxation_energy_eV": {"HSE06": 0.3, "DD-r²SCAN": 0.32, "HISS": 0.44, "r²SCAN": 0.19}, "phonon_energy_meV": {"HSE06": 48, "DD-r²SCAN": 50, "HISS": 57, "r²SCAN": 43}, "Huang_Rhys_factor": {"HSE06": 5.2, "DD-r²SCAN": 5.4, "HISS": 6.8, "r²SCAN": 3.2}}], "electron_capture": {"reaction": "Mg_Si–H_i(+1) + e⁻ → Mg_Si–H_i(0)", "centre": "attractive", "energy_released_eV": {"HSE06": 2.92, "DD-r²SCAN": 3.14, "HISS": 3.28, "r²SCAN": 2.61}, "barrier_rests_on_an_extended_curve_in": "HSE06, DD-r²SCAN, HISS and r²SCAN", "barrier_on_the_curves_eV": {"HSE06": "over 2.5", "DD-r²SCAN": "over 2.5", "HISS": "over 2.5", "r²SCAN": "over 2.5"}, "Marcus's_barrier_eV": {"HSE06": "over 2.5", "DD-r²SCAN": "over 2.5", "HISS": "over 2.5", "r²SCAN": "over 2.5"}, "emitted_light_eV": {"HSE06": 2.62, "DD-r²SCAN": 2.82, "HISS": 2.85, "r²SCAN": 2.41}, "its_width_at_0_K_eV": {"HSE06": 0.32, "DD-r²SCAN": 0.32, "HISS": 0.4, "r²SCAN": 0.29}, "absorbed_light_that_frees_the_carrier_eV": {"DD-r²SCAN": 3.42, "HISS": 3.65}, "doubts_on_the_cross_section": "In HSE06 the capture releases over three times its relaxation energy, where one vibration gives far too little, and other routes usually take over. An attractive centre often captures much faster through its hydrogen-like states.", "direct_multiphonon_cross_section_at_300_K_cm²": {"HSE06": "under 1e-24", "DD-r²SCAN": "under 1e-24", "HISS": "under 1e-24", "r²SCAN": "under 1e-24"}, "in_HSE06": {"coupling_eV_per_u½Å": 0.0057, "coupling_taken_at": "Mg_Si–H_i(0)", "Sommerfeld_factor_at_300_K": 9.5}}, "hole_capture": {"reaction": "Mg_Si–H_i(0) + h⁺ → Mg_Si–H_i(+1)", "centre": "neutral", "energy_released_eV": {"HSE06": 0.22, "DD-r²SCAN": 0.36, "HISS": 0.4, "r²SCAN": 0.0}, "barrier_rests_on_an_extended_curve_in": "DD-r²SCAN", "barrier_on_the_curves_eV": {"HSE06": 0.0, "DD-r²SCAN": 0.01, "HISS": 0.0, "r²SCAN": 0.05}, "Marcus's_barrier_eV": {"HSE06": 0.0, "DD-r²SCAN": 0.0, "HISS": 0.0, "r²SCAN": 0.05}, "emitted_light_eV": {"DD-r²SCAN": 0.08}, "absorbed_light_that_frees_the_carrier_eV": {"HSE06": 0.52, "DD-r²SCAN": 0.68, "HISS": 0.83, "r²SCAN": 0.19}, "doubts_on_the_cross_section": "A value over 2.6e-14 cm² passes what s-wave scattering allows at 300 K, so it only shows that the capture is very fast.", "direct_multiphonon_cross_section_at_300_K_cm²": {"HSE06": 3.7e-14, "DD-r²SCAN": 3.4e-14, "HISS": 4.2e-14, "r²SCAN": 3.4e-15}, "its_range_among_the_hybrids_in_decades": 0.1, "in_HSE06": {"coupling_eV_per_u½Å": 0.094, "coupling_taken_at": "Mg_Si–H_i(+1)", "Sommerfeld_factor_at_300_K": 1.0, "coefficient_at_300_K_cm³_per_s": 3.4e-07, "cross_section_cm²": {"150 K": 5.6e-14, "450 K": 2.8e-14}, "its_activation_energy_near_300_K_eV": -0.02}}, "agreement_between_methods": {"the_level_lies": {"in the gap's lower half": "HSE06, DD-r²SCAN and HISS", "outside the gap": "r²SCAN"}, "the_lower_barrier_on_the_curves_is": {"the hole's": "HSE06, DD-r²SCAN, HISS and r²SCAN"}, "the_electron's_capture_is": {"inverted": "HSE06, DD-r²SCAN, HISS and r²SCAN"}, "the_hole's_capture_is": {"not inverted": "HSE06 and r²SCAN", "inverted": "DD-r²SCAN and HISS"}, "range_of_λ_among_the_hybrids_as_percent_of_its_mean": 36}, "atoms_in_HSE06": {"orbital_that_takes_the_carrier": "By Löwdin's projections at x = 0.5 and one k-point, which can make like atoms differ, it has 31% on C3 (mostly p) and 24% on C4 (mostly p), and 9% on the half of the atoms that is furthest from the defect.", "bonds_and_near_distances_that_change_most_Å_from_+1_to_0": ["C5–Mg1 2.471 → 2.595", "C1–Mg1 2.698 → 2.578", "C3–Mg1 2.046 → 1.998", "C3–Si5 1.849 → 1.809", "Si3–C3 1.872 → 1.832", "Si4–C4 1.846 → 1.818"], "columns": "atom | place at x = 0, in Å from the defect's middle | move to x = 1, in Å | moments at x = 0 and 1, in μB | Bader charges likewise", "nearest_atoms": ["Mg1 | 0.22 -0.12 -0.85 | 0.01 0.00 0.11 | 0.11 0.06 | 1.62 1.63", "H1 | -0.22 0.12 0.85 | -0.12 0.06 0.04 | 0.01 0.00 | -0.16 -0.11", "C1 | 0.12 -0.07 1.85 | -0.02 0.00 -0.01 | 0.01 0.00 | -2.08 -2.14", "C2 | 0.15 -2.16 -0.96 | 0.00 -0.02 -0.01 | 0.35 0.41 | -2.56 -2.48", "C3 | 1.95 0.96 -0.96 | -0.04 -0.04 0.01 | 0.36 0.04 | -2.54 -2.87", "C4 | -1.58 0.91 -0.94 | 0.02 -0.03 0.02 | 0.26 0.04 | -2.63 -2.84", "Si1 | -1.43 -0.99 2.36 | -0.01 0.00 0.01 | 0.00 0.00 | 2.87 2.87", "Si2 | 0.15 1.74 2.36 | 0.00 0.00 -0.01 | 0.00 0.00 | 2.87 2.86", "C5 | 0.16 -0.09 -3.32 | 0.00 0.01 -0.01 | 0.05 0.03 | -2.82 -2.84", "Si3 | 1.76 0.85 -2.82 | 0.00 -0.01 0.05 | 0.03 0.00 | 2.85 2.86", "Si4 | -2.96 -0.10 -0.23 | 0.01 0.02 -0.02 | 0.02 0.00 | 2.87 2.88", "Si5 | 3.28 -0.10 -0.22 | -0.01 0.04 -0.03 | 0.03 0.00 | 2.87 2.89"]}, "curves_in_HSE06": {"columns": "x | Q in u½Å | the cell's energy in eV above its own minimum, of Mg_Si–H_i(+1) | of Mg_Si–H_i(0). Brackets mark a point that the curve leaves out, as one charge's electrons are changing their state there or before it, and a dash one that wasn't obtained.", "points": ["-3.56 | -3.31 | 2.627 | –", "-2.72 | -2.53 | 1.436 | –", "-1.84 | -1.72 | 0.619 | –", "-0.89 | -0.83 | 0.139 | (0.495)", "0.00 | 0.00 | 0.000 | 0.214", "0.25 | 0.23 | 0.011 | 0.126", "0.50 | 0.47 | 0.044 | 0.057", "0.75 | 0.70 | 0.100 | 0.015", "1.00 | 0.93 | 0.177 | 0.000", "1.78 | 1.66 | (0.539) | 0.148", "2.56 | 2.38 | (1.055) | 0.611", "3.33 | 3.10 | – | 1.410", "4.13 | 3.84 | – | 2.609"]}, "host_crystal": {"primitive_cell_Å": ["3.0779 0.0000 0.0000", "-1.5390 2.6655 0.0000", "0.0000 0.0000 10.0772"], "supercell_matrix": [[0, 4, 0], [2, -1, -1], [-5, -2, 0]], "nearest_image_Å": 12.3, "means_over_directions_in_r²SCAN": {"optical_permittivity": 6.64, "static_permittivity": 10.0, "mean_longitudinal_optical_phonon_meV": 121}, "masses_of_one_band_and_valley_in_HSE06": {"electron": {"density_of_states": 0.35, "harmonic_mean": 0.34}, "hole": {"density_of_states": 1.6, "harmonic_mean": 0.68}}}, "notes_on_the_results": {"notes_with_values_in_HSE06_unless_they_name_another_method": ["This Mg_Si–H_i(+1) lies 0.02 eV above the lowest that was found at that charge. The level between the two charges' lowest states is at 0.24 eV from the valence band's edge.", "In HISS the carrier moves to other atoms on the way to the valence band, and the curves follow it. Its first orbital might give a lower barrier.", "In r²SCAN the level lies outside the gap, so one of the two charges would give up its carrier to a band."]}, "run_times": ["HSE06 relaxation and search for lower electronic states in our DFT code, 3 runs (161 atoms): 30 to 46 s each on one H100.", "HSE06 in our DFT code: both charges' relaxations, the points of both curves, and the searches for lower electronic states (161 atoms): 267 s on one H100.", "HSE06 relaxation of the perfect supercell, and band edges in the primitive cell, in our DFT code (160 atoms): 14 s on one H200.", "HSE06 electron–phonon couplings with the band edges in our DFT code (161 atoms): 204 s on one H100.", "DD-r²SCAN in our DFT code: both charges' relaxations, the points of both curves, and the searches for lower electronic states (161 atoms): 328 s on one H100.", "DD-r²SCAN relaxation of the perfect supercell, and band edges in the primitive cell, in our DFT code (160 atoms): 15 s on one H200.", "HISS in our DFT code: both charges' relaxations, the points of both curves, and the searches for lower electronic states (161 atoms): 302 s on one H100.", "HISS relaxation of the perfect supercell, and band edges in the primitive cell, in our DFT code (160 atoms): 38 s on one H200.", "r²SCAN in our DFT code: both charges' relaxations, the points of both curves, and the searches for lower electronic states (161 atoms): 1,557 s on 32 vCPUs (AMD EPYC 9755).", "r²SCAN relaxation of the perfect supercell, and band edges in the primitive cell, in our DFT code (160 atoms): 17 s on 32 vCPUs (AMD EPYC)."]}